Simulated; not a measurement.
{"formula": "PbIF", "space_group": "P4/nmm", "property": "electronic permittivity and Born charges", "method": {"name": "HSE06 perturbation theory, with the ions held, on the structure from r²SCAN+rVV10", "program": "dft", "known_error": "In our tests of HSE06 on 19 crystals without moments, the electronic permittivity was typically 2% from the measured one, and at worst 35% too low."}, "notes": ["The indices and the reflectance, at normal incidence, hold well below the gap and above the vibrations, and the polarisability is by Clausius and Mossotti's relation. A single permittivity is a mean over directions, and the single index and the reflectance follow from the mean electronic permittivity. The principal indices are listed lowest first, and the birefringence is their spread.", "Tensors have x along a and y in the plane of a and b, and a Born tensor is that of the atom at its site's listed position, with a row for each direction of the field.", "The structure's stability wasn't tested in HSE06.", "The values leave out spin–orbit coupling.", "The remaining notes are on the crystal's structure and ground state.", "Without spin–orbit coupling, the gap in r²SCAN+rVV10 of a halide of Tl or Pb is typically about 10% too narrow.", "With spin–orbit coupling a gap in r²SCAN+rVV10 is usually too narrow, so it needn't be nearer the real one than the gap without."], "values": {"electronic_permittivity": 5.29, "refractive_index": 2.3, "principal_refractive_indices": [2.051, 2.415, 2.415], "birefringence": 0.364, "reflectance_below_the_gap": 0.155, "electronic_polarisability_Å3_per_formula_unit": 11.1, "electronic_permittivity_tensor": [[5.83, 0, 0], [0, 5.83, 0], [0, 0, 4.21]], "born_charges_e": [{"site": "Pb", "mean": 3.77, "tensor": [[4.18, 0, 0], [0, 4.18, 0], [0, 0, 2.95]]}, {"site": "I", "mean": -1.68, "tensor": [[-2.13, 0, 0], [0, -2.13, 0], [0, 0, -0.8]]}, {"site": "F", "mean": -2.08, "tensor": [[-2.05, 0, 0], [0, -2.05, 0], [0, 0, -2.15]]}]}, "structure": {"origin_choice": 2, "cell": {"a": 4.21, "c": 8.906}, "sites": [["Pb", "2c", 0.25, 0.25, 0.1607], ["I", "2c", 0.25, 0.25, 0.6654], ["F", "2a", 0.75, 0.25, 0]], "relaxed_in": "r²SCAN+rVV10", "starting_structure": "a measured one from the Crystallography Open Database"}, "ground_state": {"method": "r²SCAN+rVV10", "program": "dft", "energy_above_hull_meV_per_atom": 0, "magnetic_order": "none"}, "run_times": {"this_property": ["HSE06 single point (6 atoms, 32 k-points): 8 s on 16 vCPUs (AMD EPYC).", "HSE06 DFPT permittivity and Born charges with their ground state (6 atoms, 32 k-points, 128-point k-mesh for the field's response in a reduced basis, 400-point k-mesh for the sum of the electric susceptibility, 18-point k-mesh for the exact exchange in that response): 6.6 min on 16 vCPUs (AMD EPYC).", "Together these used 1.8 vCPU-hours."]}}